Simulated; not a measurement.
{"formula": "Mn2VGa", "space_group": "Fm-3m", "property": "pair of antisites", "of": {"defect": "Ga and V on each other's sites", "charge": 0}, "method": {"name": "r²SCAN supercell, relaxed in a fixed cell", "program": "dft", "known_error": "It wasn't checked against measurement; in our tests larger cells changed it by up to 0.52 eV, and may change it by more where the two atoms aren't neighbours or leave their sites."}, "notes": ["Two nearby atoms of unlike elements, from among Ga, Mn and V, were exchanged in a ferrimagnetic supercell of 64 atoms that repeats every 10.5 Å, and all atoms were relaxed in the fixed cell.", "The remaining notes are on the crystal's structure and ground state.", "r²SCAN can give a metal moments that are too large, or that the real one lacks, and can choose the wrong order.", "r²SCAN's large moments on Mn made several metals' volumes over 5% too large in our tests."], "structure": {"cell": {"a": 6.052}, "sites": [["Mn", "8c", 0.25, 0.25, 0.25], ["V", "4a", 0, 0, 0], ["Ga", "4b", 0.5, 0.5, 0.5]], "relaxed_in": "r²SCAN", "starting_structure": "a calculated one from the Materials Project"}, "values": {"energy_to_exchange_two_nearby_atoms_eV": 0.18}, "ground_state": {"method": "r²SCAN", "program": "dft", "energy_above_hull_meV_per_atom": 0, "magnetic_order": "ferrimagnetic"}, "notes_on_the_results": {"notes": ["The cheapest pair is Ga–V (3.03 Å), whose exchange takes 0.18 eV.", "The mean distance to the atoms that were nearest to each site goes from 2.62 to 2.58 Å with V on Ga's site (8 Mn) and from 2.62 to 2.62 Å with Ga on V's site (8 Mn).", "The exchanged atoms' moments: V −2.0 μB, against −2.0 on its own site. Each is counted in a sphere whose size follows the atom's shortest bond, so part of a change can come from that. It changes the crystal's net moment by −1.13 μB.", "A learned potential (PET-OMat) gave DFT its first guesses, and found no other low minimum by pushing the atoms around this pair, leaving aside any in which it goes back. Also relaxed: Mn–V (2.62 Å), 0.39 eV higher. That comparison is only on the relaxation's coarser k-points. A further pair was relaxed only with that potential, which puts Ga–Mn (2.62 Å) higher, though it can misrank them."]}, "run_times": {"this_property": ["The learned potential PET-OMat, relaxations of a supercell with an antisite pair (64 atoms, 3 defect positions): 23 s on 16 vCPUs (AMD EPYC).", "r²SCAN relaxation in a fixed cell, 4 runs (64 atoms, 3×3×3 k-mesh, spin-polarised): from 81 s (4 steps) to 4.0 min (6 steps) on 16 vCPUs (Intel Xeon), summing to 11 min.", "r²SCAN single point, 5 runs (64 atoms, spin-polarised): from 39 s (3×3×3 k-mesh) to 5.6 min (6×6×6 k-mesh) on 16 vCPUs, summing to 13 min.", "r²SCAN single point, 2 runs (4 atoms, spin-polarised): 9 s (432 k-points) and 19 s (3,456 k-points) on 4 vCPUs (Intel Xeon).", "Together these used 6.5 vCPU-hours.", "Its runs, timed or not, include those on the perfect crystal."]}}